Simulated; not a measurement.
{"formula": "TlAsS2", "space_group": "P2_1/c", "property": "relaxed structure and ground state", "method": {"name": "revPBE", "program": "dft", "in_general": "The crystal is relaxed with density functional theory in a plane-wave PAW code, using revPBE, a GGA functional, with spin. DFT starts from a learned potential's guess (PET-MAD or PET-OMat) where that lies near the starting structure, and from the starting structure too where the guess goes far. A few collinear magnetic orders are tried wherever a moment survives, and the relaxation keeps the starting symmetry unless such an order lowers it. All this is at 0 K, for perfectly ordered crystals, without zero-point energy, spin–orbit coupling, a Hubbard U or long-range dispersion forces.", "caveats": ["Spin–orbit coupling, which is left out, may narrow this gap. In our tests on 202 insulators with thallium, pooled over methods from PBE and r²SCAN to hybrids and G₀W₀, it took 0.15 eV off the gap in the median, and up to 1.0."]}, "structure": {"cell": {"a": 6.663, "b": 11.964, "c": 15.767, "beta": 111.37}, "sites": [["Tl", "4e", 0.1235, 0.1609, 0.0887], ["Tl", "4e", 0.2651, 0.5738, 0.8502], ["As", "4e", 0.247, 0.6505, 0.2117], ["As", "4e", 0.4903, 0.1072, 0.8452], ["S", "4e", 0.1703, 0.5837, 0.6457], ["S", "4e", 0.2898, 0.044, 0.6965], ["S", "4e", 0.334, 0.6734, 0.3599], ["S", "4e", 0.4367, 0.2024, 0.3128]], "relaxed_in": "revPBE", "starting_structure": "a measured one from the Crystallography Open Database", "before_relaxation": {"space_group": "P2_1/c", "cell": {"a": 6.114, "b": 11.313, "c": 12.296, "beta": 104.21}, "sites": [["Tl", "4e", 0.1628, 0.1879, 0.0523], ["Tl", "4e", 0.2644, 0.5557, 0.8989], ["As", "4e", 0.227, 0.6649, 0.1948], ["As", "4e", 0.466, 0.0863, 0.8647], ["S", "4e", 0.188, 0.557, 0.651], ["S", "4e", 0.271, 0.039, 0.683], ["S", "4e", 0.285, 0.689, 0.378], ["S", "4e", 0.425, 0.212, 0.333]]}}, "values": {"volume_Å3_per_atom": 36.58, "density_g_per_cm3": 3.9, "formation_energy_eV_per_atom": -0.266, "band_gap_eV": 1.96, "least_direct_gap_eV": 1.96, "magnetic_order": "none"}, "measured": ["The calculation began from the structure of COD 9011731 (Balić-Žunić et al., Neues Jahrbuch für Mineralogie, Abhandlungen 168, 213, 1995)."], "notes_on_the_results": {"notes": ["Relaxed TlAsS₂: space group P2_1/c, 32 atoms in the primitive cell, 36.58 Å³ per atom, 3.90 g/cm³", "Neighbours: Tl1 has 5 S at 3.04 to 3.62 Å [1 more S at 3.90 Å]. Tl2 has 5 S at 3.05 to 3.61 Å. As1 and As2 have 3 S at 2.21 to 2.37 Å [AsS₃ trigonal pyramid]. S1 has 1 As at 2.23 Å and 3 Tl (1 at 3.04, 1 at 3.05 and 1 at 3.62 Å). S2 and S4 have 2 As at 2.33 to 2.37 Å (103 to 105° apart) and 2 Tl at 3.32 to 3.61 Å. S3 has 1 As at 2.21 Å and 3 Tl (1 at 3.06, 1 at 3.41 and 1 at 3.43 Å). The shortest Tl–As distance is 3.93 Å.", "The strongest bonds, judged by their lengths, form layers, and the shortest contact between those is Tl–S at 3.62 Å.", "DFT ends in this structure both from the starting structure and from a learned potential's guess.", "Formation energy: −0.266 eV per atom, from hcp Tl (space group P6_3/mmc), grey As (space group R-3m) and orthorhombic S₈ (space group Fddd).", "Magnetism: no moments survive from a start with parallel spins.", "Band gap (revPBE): 1.96 eV, direct, at the zone-boundary point k = (0.5, 0, 0). Spin–orbit coupling, which is left out, may narrow this gap. In our tests on 202 insulators with thallium, pooled over methods from PBE and r²SCAN to hybrids and G₀W₀, it took 0.15 eV off the gap in the median, and up to 1.0. Here k is in the reciprocal axes of the conventional cell."]}, "run_times": {"this_calculation": ["The learned potential PET-MAD, first guess at the structure, which DFT may not use (32 atoms): 12 s on 4 vCPUs (Intel Xeon).", "revPBE single point, 2 runs (32 atoms, 12 k-points, spin-polarised): 84 to 89 s each on 4 vCPUs (Intel Xeon).", "revPBE relaxation, 5 runs (32 atoms): from 10 s (8 k-points, 2 steps) to 1.7 min (12 k-points, 18 steps) on 16 vCPUs, summing to 3.1 min.", "revPBE single point with band energies (32 atoms, 8 k-points, bands at 38 k-points): 15 s on 16 vCPUs (AMD EPYC).", "revPBE single point with band energies (32 atoms, 8 k-points, bands at 5 k-points): 31 s on 4 vCPUs (Intel Xeon).", "Together these used 68 vCPU-minutes."]}}